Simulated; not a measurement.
{"formula": "Ca2RhIr3Ga4", "space_group": "P-4m2", "property": "electric field gradients and quadrupole couplings", "method": {"name": "r²SCAN", "program": "dft", "known_error": "These runs use's own PAW data, which differ from the ground state's."}, "notes": ["The gradients are for atoms at rest. Vzz is the tensor's principal value of largest size. A coupling is the size of eQVzz/h, for the isotope's tabulated quadrupole moment Q (Stone, IAEA, INDC(NDS)-0833, 2021). A site's number counts its element's sites in the structure's order.", "Spin–orbit coupling is left out, which can move the gradients at and beside Ir. In our tests it moved some heavy elements' by next to nothing, and Bi's in Bi₂Se₃ by over half."], "caution": "Some of these results are doubtful; see the notes after them.", "structure": {"cell": {"a": 4.246, "c": 10.065}, "sites": [["Ca", "2g", 0, 0.5, 0.2394], ["Rh", "1a", 0, 0, 0], ["Ir", "1b", 0.5, 0.5, 0], ["Ir", "2g", 0, 0.5, 0.6296], ["Ga", "1c", 0.5, 0.5, 0.5], ["Ga", "1d", 0, 0, 0.5], ["Ga", "2g", 0, 0.5, 0.8746]], "relaxed_in": "r²SCAN", "starting_structure": "a calculated one from the Alexandria database"}, "values": {"sites": {"Ca": {"Vzz_1e21_V_per_m2": -0.32, "asymmetry": 0.49, "isotope": "43Ca", "quadrupole_coupling_size_MHz": 0.32, "highest_NQR_line_MHz": 0.067}, "Rh": {"Vzz_1e21_V_per_m2": 8.51, "asymmetry": 0.0}, "Ir1": {"Vzz_1e21_V_per_m2": 25.4, "asymmetry": 0.0, "Vzz_axis": "along c", "isotope": "191Ir", "quadrupole_coupling_size_MHz": 501, "highest_NQR_line_MHz": 251}, "Ir2": {"Vzz_1e21_V_per_m2": -6.63, "asymmetry": 0.12, "Vzz_axis": "along c (towards a neighbouring Ga)", "isotope": "191Ir", "quadrupole_coupling_size_MHz": 131, "highest_NQR_line_MHz": 65.6}, "Ga1": {"Vzz_1e21_V_per_m2": -0.57, "asymmetry": 0.0, "isotope": "69Ga", "quadrupole_coupling_size_MHz": 2.37, "highest_NQR_line_MHz": 1.19}, "Ga2": {"Vzz_1e21_V_per_m2": -0.82, "asymmetry": 0.0, "isotope": "69Ga", "quadrupole_coupling_size_MHz": 3.4, "highest_NQR_line_MHz": 1.7}, "Ga3": {"Vzz_1e21_V_per_m2": 3.07, "asymmetry": 0.96, "isotope": "69Ga", "quadrupole_coupling_size_MHz": 12.7, "highest_NQR_line_MHz": 7.25}}}, "ground_state": {"method": "r²SCAN", "program": "dft", "energy_above_hull_meV_per_atom": 0, "magnetic_order": "none"}, "notes_on_the_results": {"notes": ["By Löwdin's projections in the DFT code, Ir1's d orbitals hold 8.19 electrons, and dxy + dx²−y² − (dxz + dyz)/2 − dz² is −0.15, with z along the axis of Vzz; Ir2's d orbitals hold 8.25 electrons, and dxy + dx²−y² − (dxz + dyz)/2 − dz² is +0.03, with z along the axis of Vzz. These counts move charge from anions to cations, so they compare only between sites with like neighbours, and to about 0.03 electron. A positive imbalance makes Vzz more positive, but uneven p orbitals, which aren't counted, often outweigh it.", "The gradient at Ir1 and Ir2 is less sure than the known error says.", "At Ca, Rh, Ga1, Ga2 and Ga3, a coarser mesh of k-points may change the gradient by up to a quarter, or by 0.04 × 10²¹ V/m² where it is small.", "Where the asymmetry is near 1, Vzz's sign and axis say little."]}, "run_times": {"this_property": ["r²SCAN single point with electric field gradients (10 atoms, 2,250 k-points): 60 s on 4 vCPUs (AMD EPYC).", "r²SCAN single point with electric field gradients on a coarser k-mesh as a check (10 atoms, 1,024 k-points): 86 s on 4 vCPUs (Intel Xeon).", "r²SCAN single point (10 atoms, 486 k-points): 36 s on 4 vCPUs (AMD EPYC).", "Together these used 12 vCPU-minutes."]}}